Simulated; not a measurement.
{"formula": "RuRhSi2", "space_group": "Cm", "property": "orbital make-up of the electronic states", "method": {"name": "r²SCAN, with Löwdin's projections of the states", "program": "our DFT code", "known_error": "In our tests on 61 crystals, our DFT code and VASP agreed within 0.05 eV on a centre and 1 point on a share nine times in ten, but another choice of orbitals often changes a share by 10 to 60% of itself, and typically moves a centre by 0.1 eV, or by 0.3 for an early metal's d and 0.7 for a metal's p."}, "notes": ["Our DFT code projects the states on free atoms' orbitals, made orthogonal by Löwdin's method, and our own script averages over energy, so counts and shares are approximate.", "A shell's centre is the mean energy of the middle 80% of its filled states, over all its element's atoms, and its marks are the means around their 10% and 90% points. Its count includes its share of the bonds, so a formally empty shell has one too.", "Energies are from the Fermi level, and states are counted down to −12 eV, or −17 for Si 3p. A shell may have gaps between its marks, so its centre is a mean and needn't be a level. Weight in a distant band can pull a mark far out, and the centre too.", "Densities of states are of both spins, and are converged to about 5%, except beside narrow peaks and in dips. Those at the Fermi level are averaged over about 0.1 eV, so beside a steep edge they take in its tail.", "The rest of the states lies in shells that aren't named, such as most elements' outer s, or in no orbital, as between the atoms. Most metals' empty p shells aren't projected on, so their neighbours' counts and shares take in part of that weight."], "values": {"filled_shells": {"Ru 4d": {"electrons_per_atom": 7.5, "centre_eV": -2.95, "lower_mark_eV": -6.5, "upper_mark_eV": -0.8}, "Rh 4d": {"electrons_per_atom": 8.4, "centre_eV": -3.52, "lower_mark_eV": -6.5, "upper_mark_eV": -1.1}, "Si 3p": {"electrons_per_atom": 2.6, "centre_eV": -4.93, "lower_mark_eV": -9.2, "upper_mark_eV": -1.4}}, "states_at_the_fermi_level_per_eV_per_atom": 0.29, "mean_states_per_eV_per_atom_in_ranges_from_the_fermi_level": {"−1.5 to 0 eV": 0.66, "−0.3 to 0 eV": 0.35, "0 to 0.3 eV": 0.3, "0 to 1.5 eV": 0.26}, "shares_at_the_fermi_level_percent": {"Ru 4d": 34, "Rh 4d": 34, "Si 3p": 20, "the rest": 11}, "states_at_the_fermi_level_per_eV_per_atom_of_its_element": {"Ru 4d": 0.4, "Rh 4d": 0.4, "Si 3p": 0.12}}, "structure": {"cell": {"a": 8.74, "b": 2.872, "c": 4.196, "beta": 104.03}, "sites": [["Ru", "2a", 0, 0, 0], ["Rh", "2a", 0.2271, 0, 0.5985], ["Si", "2a", 0.4863, 0, 0.4826], ["Si", "2a", 0.7353, 0, 0.1081]], "relaxed_in": "r²SCAN", "starting_structure": "a calculated one from the Alexandria database"}, "ground_state": {"method": "r²SCAN", "program": "our DFT code", "energy_above_hull_meV_per_atom": 81, "magnetic_order": "none"}, "notes_on_the_results": {"notes": ["Within 1.5 eV of the Fermi level the density of states, per eV and atom and averaged over about 0.1 eV, is highest (0.89) at −1.45 eV. Within 1.5 eV of the Fermi level it is lowest (0.11) at +0.85 eV."]}, "run_times": {"this_property": ["Our DFT code, r²SCAN single point with density of states (4 atoms, 1,521 k-points, 9,216-point k-mesh for the density of states): 19 s on 16 vCPUs (AMD EPYC)."]}}